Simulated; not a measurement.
{"formula": "Zr6Rh5Pd", "space_group": "Immm", "property": "electric field gradients and quadrupole couplings", "method": {"name": "r²SCAN", "program": "our DFT code", "known_error": "In our tests on 74 crystals, 83 quadrupole couplings of various elements lay typically 10% from the measured ones, and within 25% four times in five, though small ones can be far off."}, "notes": ["The gradients are for atoms at rest. Vzz is the tensor's principal value of largest size. A coupling is the size of eQVzz/h, for the isotope's tabulated quadrupole moment Q (Stone, IAEA, INDC(NDS)-0833, 2021). A site's number counts its element's sites in the structure's order.", "The gradient at Pd is what is left of large parts that cancel. In our repeats of gradients over 0.3 × 10²¹ V/m² that passed our other checks, our DFT code's and VASP's sizes differed by over a quarter at 3 of 36 sites of Pd and 12 of 55 of Pt."], "structure": {"cell": {"a": 4.619, "b": 6.636, "c": 13.971}, "sites": [["Zr", "4g", 0, 0.2495, 0], ["Zr", "8l", 0, 0.249, 0.3325], ["Rh", "2b", 0, 0.5, 0.5], ["Rh", "4i", 0, 0, 0.1611], ["Rh", "4j", 0.5, 0, 0.3245], ["Pd", "2c", 0.5, 0.5, 0]], "relaxed_in": "r²SCAN", "starting_structure": "a calculated one from the Alexandria database"}, "values": {"sites": {"Zr1": {"Vzz_1e21_V_per_m2": 0.77, "asymmetry": 0.13, "isotope": "91Zr", "quadrupole_coupling_size_MHz": 3.26, "highest_NQR_line_MHz": 0.975}, "Zr2": {"Vzz_1e21_V_per_m2": -0.81, "asymmetry": 0.62, "isotope": "91Zr", "quadrupole_coupling_size_MHz": 3.46, "highest_NQR_line_MHz": 0.974}, "Rh1": {"Vzz_1e21_V_per_m2": 0.81, "asymmetry": 0.61}, "Rh2": {"Vzz_1e21_V_per_m2": 0.64, "asymmetry": 0.35}, "Rh3": {"Vzz_1e21_V_per_m2": 1.37, "asymmetry": 0.02}, "Pd": {"Vzz_1e21_V_per_m2": 1.31, "asymmetry": 0.27, "Vzz_axis": "along a", "isotope": "105Pd", "quadrupole_coupling_size_MHz": 20.9, "highest_NQR_line_MHz": 6.19}}}, "ground_state": {"method": "r²SCAN", "program": "our DFT code", "energy_above_hull_meV_per_atom": 79, "magnetic_order": "none"}, "notes_on_the_results": {"notes": ["By Löwdin's projections, Pd's d orbitals hold 9.24 electrons, and dxy + dx²−y² − (dxz + dyz)/2 − dz² is 0.00, with z along the axis of Vzz. These counts move charge from anions to cations, so they compare only between sites with like neighbours, and to about 0.03 electron. A positive imbalance makes Vzz more positive, but uneven p orbitals, which aren't counted, often outweigh it.", "At Zr1, Zr2, Rh1, Rh2 and Rh3, a coarser mesh of k-points may change the gradient by up to a quarter, or by 0.04 × 10²¹ V/m² where it is small."]}, "run_times": {"this_property": ["Our DFT code, r²SCAN single point with electric field gradients, 2 runs (12 atoms): 14 s (432 k-points) and 40 s (960 k-points) on 16 vCPUs (Intel Xeon).", "Our DFT code, r²SCAN single point (12 atoms, 432 k-points): 9 s on 16 vCPUs (AMD EPYC).", "Together these used 17 vCPU-minutes."]}}